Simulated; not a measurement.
{"formula": "SrMgAu4Sn2", "space_group": "R-3m", "property": "Mössbauer parameters", "of": {"nucleus": "197Au"}, "method": {"name": "r²SCAN", "program": "dft", "known_error": "Those of linear gold(I) were 11 to 38% too small, and those of square-planar gold(III) up to 1.9 mm/s off, most of all where the measured one is near zero."}, "notes": ["Spin–orbit coupling is left out, which can move the gradients at and beside Au and Sn. In our tests it moved some heavy elements' by next to nothing, and Bi's in Bi₂Se₃ by over half.", "The line was fitted to shifts from −1.47 to +2.45 mm/s, so one outside that range may be further off."], "caution": "Some of these results are doubtful; see the notes after them.", "values": {"sites": {"Au1": {"isomer_shift_mm_per_s": null, "quadrupole_splitting_mm_per_s": 0.11, "Vzz_1e21_V_per_m2": 1.02, "asymmetry": 0, "Vzz_axis": "along c (towards a neighbouring Sn)"}, "Au2": {"isomer_shift_mm_per_s": null, "quadrupole_splitting_mm_per_s": 2.4, "Vzz_1e21_V_per_m2": 22.7, "asymmetry": 0, "Vzz_axis": "along c (towards a neighbouring Mg)"}}}, "structure": {"cell": {"a": 4.726, "c": 27.852}, "sites": [["Sr", "3a", 0, 0, 0], ["Mg", "3b", 0, 0, 0.5], ["Au", "6c", 0, 0, 0.1446], ["Au", "6c", 0, 0, 0.4003], ["Sn", "6c", 0, 0, 0.2467]], "relaxed_in": "r²SCAN", "starting_structure": "a calculated one from the Alexandria database"}, "ground_state": {"method": "r²SCAN", "program": "dft", "energy_above_hull_meV_per_atom": 66, "magnetic_order": "none"}, "notes_on_the_results": {"notes": ["The parameters are for atoms at rest. Velocities are for the γ ray of 77.3 keV. The splitting has the sign of eQVzz, for the ground level's tabulated quadrupole moment Q of +547 mb (Stone, IAEA, INDC(NDS)-0833, 2021). A site's number counts its element's sites in the structure's order.", "At Au1 the isomer shift comes out as +2.48 mm/s.", "At Au1, a coarser mesh of k-points changes the quadrupole splitting by 0.02 mm/s.", "At Au2 the isomer shift comes out as +5.42 mm/s.", "By Löwdin's projections in the DFT code, Au1's d orbitals hold 9.76 electrons, and dxy + dx²−y² − (dxz + dyz)/2 − dz² is +0.03, with z along the axis of Vzz; Au2's d orbitals hold 9.70 electrons, and dxy + dx²−y² − (dxz + dyz)/2 − dz² is −0.04, with z along the axis of Vzz. These counts move charge from anions to cations, so they compare only between sites with like neighbours, and to about 0.03 electron. A positive imbalance makes Vzz more positive, but uneven p orbitals, which aren't counted, often outweigh it.", "The isomer shift is against a source in Pt, from the density at the nucleus by a straight line that is fitted to the measured shifts of 12 sites. It misses those by nearly a fifth of their range, so the shift isn't given as a value."]}, "run_times": {"this_property": ["r²SCAN single point with electric field gradients (8 atoms, 2,700 k-points): 3.2 min on 4 vCPUs (Intel Xeon).", "r²SCAN single point with electric field gradients on a coarser k-mesh as a check (8 atoms, 1,323 k-points): 44 s on 4 vCPUs (Intel Xeon).", "r²SCAN single point (8 atoms, 578 k-points): 29 s on 4 vCPUs (AMD EPYC).", "Together these used 18 vCPU-minutes."]}}